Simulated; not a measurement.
{"formula": "Cs4AuCl3", "space_group": "Cmmm", "property": "orbital make-up of the electronic states", "method": {"name": "r²SCAN+rVV10, with Löwdin's projections of the states", "program": "our DFT code", "known_error": "In our tests on 61 crystals, our DFT code and VASP agreed within 0.05 eV on a centre and 1 point on a share nine times in ten, but another choice of orbitals often changes a share by 10 to 60% of itself, and typically moves a centre by 0.1 eV, or by 0.3 for an early metal's d and 0.7 for a metal's p."}, "notes": ["Our DFT code projects the states on free atoms' orbitals, made orthogonal by Löwdin's method, and our own script averages over energy, so counts and shares are approximate.", "A shell's centre is the mean energy of the middle 80% of its filled states, over all its element's atoms, and its marks are the means around their 10% and 90% points. Its count includes its share of the bonds, so a formally empty shell has one too.", "Energies are from the valence-band top, and states are counted down to −12 eV, or −17 for Cs 5p and Cl 3p. A shell may have gaps between its marks, so its centre is a mean and needn't be a level. Weight in a distant band can pull a mark far out, and the centre too.", "The shares of the highest filled and the lowest empty state are means over any states that are degenerate with them. Those within 0.3 eV can differ, since a flatter band nearby can outweigh that state.", "The empty d shell of Cs isn't projected on, so the other atoms' shares take in part of that weight.", "These states are calculated without spin–orbit coupling, which would split Au 5d and Cs 5p.", "The remaining notes are on the crystal's structure and ground state.", "In our tests on compounds of Rh, Ir, Pd, Pt or Au with oxygen or a halogen, the gap in r²SCAN+rVV10 was typically 30 to 50% narrower than HSE06's, which may itself be too wide."], "caution": "Some of these results are doubtful; see the notes after them.", "values": {"filled_shells": {"Cs 5p": {"electrons_per_atom": 6.0, "centre_eV": -7.27, "lower_mark_eV": -7.5, "upper_mark_eV": -7.1}, "Au 5d": {"electrons_per_atom": 10.0, "centre_eV": -1.15, "lower_mark_eV": -1.2, "upper_mark_eV": -1.1}, "Cl 3p": {"electrons_per_atom": 5.8, "centre_eV": -1.7, "lower_mark_eV": -1.9, "upper_mark_eV": -1.5}}, "shares_within_0.3_eV_of_the_valence_band_top_percent": {"Cl 3p": 4, "the rest": 96}, "shares_within_0.3_eV_of_the_conduction_band_bottom_percent": {"Cl 3p": 2, "the rest": 98}, "shares_of_the_highest_filled_state_percent": {"Cl 3p": 3, "the rest": 96}, "shares_of_the_lowest_empty_state_percent": {"Cl 3p": 2, "the rest": 98}}, "structure": {"cell": {"a": 9.898, "b": 13.951, "c": 4.917}, "sites": [["Cs", "4g", 0.2427, 0, 0], ["Cs", "4j", 0, 0.2468, 0.5], ["Au", "2c", 0.5, 0, 0.5], ["Cl", "2d", 0, 0, 0.5], ["Cl", "4e", 0.25, 0.25, 0]], "relaxed_in": "r²SCAN+rVV10", "starting_structure": "a calculated one from the Alexandria database"}, "ground_state": {"method": "r²SCAN+rVV10", "program": "our DFT code", "energy_above_hull_meV_per_atom": 60, "magnetic_order": "none"}, "notes_on_the_results": {"notes": ["The highest energy at which Cs 5p holds most of the states is −7.09 eV, and the next band begins 5.05 eV above that.", "The rest of the states lies in shells that aren't named, such as most elements' outer s, or in no orbital, as between the atoms. At the valence-band top and conduction-band bottom it is so large that the named shells are a poor description. Most metals' empty p shells aren't projected on, so their neighbours' counts and shares take in part of that weight."]}, "run_times": {"this_property": ["Our DFT code, r²SCAN+rVV10 single point with density of states (8 atoms, 45 k-points, 539-point k-mesh for the density of states): 15 s on 16 vCPUs (AMD EPYC)."]}}